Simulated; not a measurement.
{"material": "amorphous Ge₅₀Se₂₄Te₁₇S₉", "nominal_atomic_percent": {"Ge": 50.0, "S": 9.0, "Se": 24.0, "Te": 17.0}, "how_its_cells_were_made": "A learned potential (a NEP) cooled 6 melts of about 100 atoms (starting temperature 1200 K) at 0.7 K/ps, under 0.3 GPa, and another, PET-MAD, annealed them. VASP, in r²SCAN+rVV10 without spin, then relaxed each glass's atoms and volume at 0 K. The melts were cooled under a load, which was chosen to bring six trial glasses near their measured densities. So fast a quench leaves more disorder than a real glass has, and the composition may really crystallise or unmix.", "cell": "Number 6 of 6. One cell's values scatter about the glass's.", "atoms_in_the_cell": {"Ge": 50, "S": 9, "Se": 24, "Te": 17}, "structure": {"method": "A learned potential's quench, last relaxed in r²SCAN+rVV10 by our DFT code.", "cubic_cell_side_angstrom": 13.998, "positions_angstrom": {"Ge": [[9.77, 4.9, 7.14], [7.14, 3.69, 9.66], [2.19, 3.36, 4.92], [2.47, 3.33, 13.53], [6.24, 12.4, 2.89], [1.05, 7.65, 2.15], [10.79, 9.16, 13.98], [4.61, 13.74, 1.62], [11.43, 12.14, 4.86], [8.34, 9.63, 2.61], [1.84, 5.98, 5.57], [12.84, 7.97, 10.79], [1.95, 12.11, 4.7], [11.16, 0.58, 12.28], [6.46, 12.74, 10.57], [9.95, 11.24, 10.59], [12.14, 3.16, 10.34], [4.42, 3.41, 7.56], [4.17, 12.4, 13.57], [10.95, 9.16, 9.67], [6.79, 5.82, 10.89], [5.57, 12.09, 7.03], [5.76, 5.96, 1.96], [13.09, 5.52, 10.12], [1.16, 5.39, 12.85], [13.17, 9.03, 12.98], [13.99, 2.8, 13.72], [9.26, 7.51, 8.95], [9.32, 6.1, 2.31], [0.9, 1.58, 3.59], [3.84, 9.73, 10.79], [11.56, 7.28, 1.71], [4.58, 3.63, 2.23], [4.97, 7.25, 13.85], [7.26, 12.45, 5.14], [1.98, 11.55, 10.9], [13.51, 8.33, 7.68], [8.08, 6.64, 12.84], [7.99, 2.71, 2.72], [11.65, 5.97, 4.95], [6.39, 6.76, 7.01], [1.18, 7.72, 13.66], [5.01, 0.35, 9.28], [3.82, 9.91, 4.07], [3.25, 8.93, 13.12], [2.92, 0.05, 7.85], [9.48, 13.78, 2.2], [12.83, 9.97, 4.49], [8.42, 1.51, 9.61], [10.13, 0.23, 8.15]], "S": [[6.96, 8.38, 13.57], [2.37, 3.73, 1.82], [10.28, 2.64, 11.51], [11.79, 9.75, 7.66], [0.64, 8.66, 9.55], [2.98, 10.73, 0.49], [7.8, 12.59, 1.29], [6.96, 7.57, 9.39], [6.78, 0.83, 7.98]], "Se": [[4.55, 2.92, 4.56], [12.8, 4.85, 13.27], [10.29, 7.24, 12.44], [5.63, 11.08, 12.12], [9.51, 1.81, 0.99], [0.67, 8.95, 5.74], [5.81, 10.08, 2.44], [13.54, 1.55, 11.59], [7.74, 7.38, 3.57], [7.93, 11.37, 9.24], [5.54, 1.78, 0.92], [11.34, 13.17, 10.05], [9.65, 11.15, 12.91], [4.59, 6.05, 11.71], [9.87, 5.35, 9.63], [11.1, 8.3, 3.96], [1.4, 5.11, 10.48], [9.77, 4.35, 3.87], [7.18, 4.29, 7.3], [13.1, 5.95, 7.62], [3.92, 13.54, 5.71], [9.21, 7.36, 6.62], [8.82, 10.69, 4.93], [7.84, 4.93, 0.6]], "Te": [[3.67, 6.0, 7.71], [3.34, 7.22, 3.48], [12.86, 2.05, 2.04], [1.17, 12.25, 8.47], [11.87, 2.24, 7.93], [13.71, 11.46, 12.27], [7.78, 0.45, 11.97], [13.82, 13.89, 5.37], [2.06, 13.57, 2.26], [1.79, 2.43, 7.44], [2.78, 13.86, 11.93], [4.84, 9.6, 6.46], [11.54, 12.22, 2.15], [4.68, 2.76, 10.35], [13.61, 5.57, 2.98], [8.79, 0.63, 4.62], [0.29, 10.17, 2.36]]}}, "density": {"method": "The volume that VASP's r²SCAN+rVV10 gave after the learned potential's quench.", "known_error": "It was about 4% under the measured density in 32 chalcogenide glasses and films.", "g_per_cm3": 4.83}, "thermal_conductivity": {"method": "Calculated by the harmonic theory of Allen and Feldman, in r²SCAN+rVV10 without spin, by our plane-wave PAW DFT code. That relaxed the cell's atoms again at its volume, to 0.003 eV/Å, and found its force constants by perturbation theory, at 300 eV and Γ. They were interpolated to 4×4×4 wavevectors, with the long-ranged forces of the Born charges. A mode's diffusivity sums its couplings to the others by the heat flux, and we gave that sum's delta function a Gaussian's standard deviation of 0.42 meV, which is four spacings of the lower half of the modes. The modes have Bose–Einstein statistics, and the structure is frozen at every temperature. Anharmonicity, the long free paths of sound waves, any electrons' heat and a film's interfaces are left out.", "known_error": "It usually reads low, and it failed its check on changes. For about 35 chalcogenide glasses and films at room temperature, it gave a median of about 0.75 of the measured value, and 0.6 to 1.15 for eight in ten. Most bulk selenides read about 0.7, as did Ge₂Sb₂Te₅, the best-measured film, while one laboratory's films and two Te-rich glasses mostly read high. It followed the changes among bulk Ge–Ga–Se glasses, but among like tellurides it did worse than assuming none. Other temperatures are unchecked, and many such glasses soften or crystallise below 600 K.", "at_300_k_w_per_m_k": 0.188, "along_x_y_and_z_at_300_k_w_per_m_k": [0.194, 0.203, 0.166], "by_temperature_w_per_m_k": {"100 K": 0.167, "150 K": 0.179, "200 K": 0.184, "250 K": 0.187, "300 K": 0.188, "400 K": 0.189, "500 K": 0.19, "600 K": 0.19}}, "dielectric_response": {"method": "Perturbation theory in r²SCAN+rVV10 by our DFT code, on one shifted k-point, with the ions' part from the harmonic modes at Γ. One soft mode can dominate that part in a cell.", "known_error": "These weren't checked against measurements, and defect levels in a quenched cell's gap can inflate them. In 99 chalcogenide cells the electronic constant was a median 6% above that of a method in VASP, and the static one 9%. In this cell, the program warned that the k-points may be too few for this response.", "electronic_dielectric_constant": 13.1, "static_dielectric_constant": 25.4, "mean_born_charges_e": {"Ge": 2.0, "S": -2.29, "Se": -2.12, "Te": -1.68}}, "run_times": ["r²SCAN+rVV10 relaxation, perturbation theory with a field and Allen–Feldman sums in our DFT code (100 atoms): 1,015 s on 16 vCPUs (AMD EPYC)."]}